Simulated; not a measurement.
{"formula": "MgZrNi2Sb2", "space_group": "I-42d", "property": "elastic stiffness", "method": {"name": "r²SCAN, from the stresses under strains of about 1% with the atoms relaxed, at 0 K", "program": "dft", "known_error": "In our tests of r²SCAN on semiconductors and insulators without moments, the bulk modulus was typically 6% from the measured one (167 crystals), and the shear modulus 4%, mostly too high (57)."}, "notes": ["The constants are the independent ones, in Voigt's notation, with x along a and y in the plane of a and b.", "The first three moduli are a polycrystal's, as Hill's means of Reuss's and Voigt's bounds, and they give the sound speeds and the Debye temperature. The hydrostatic bulk modulus is a single crystal's, in the limit of zero pressure. The minimum conductivity is Cahill's estimate of what vibrations alone would carry in the same solid fully disordered, at high temperature, and isn't the crystal's.", "An elastically stable crystal can still have unstable vibrations.", "The values leave out spin–orbit coupling."], "caution": "The crystal's structure or ground state is in some doubt; see the notes after the results.", "values": {"bulk_modulus_GPa": 112, "shear_modulus_GPa": 71.0, "young_modulus_GPa": 176, "poisson_ratio": 0.24, "elastically_stable": true, "elastic_constants_GPa": {"C11": 215, "C12": 63.8, "C13": 60.9, "C33": 211, "C44": 69.2, "C66": 65.6}, "density_g_per_cm3": 7.05, "hydrostatic_bulk_modulus_GPa": 112, "bulk_modulus_bounds_GPa": [112, 112], "shear_modulus_bounds_GPa": [70.8, 71.1], "universal_anisotropy_index": 0.02, "bulk_over_shear_modulus": 1.58, "young_moduli_along_x_y_z_GPa": [186, 186, 184], "linear_compressibilities_along_x_y_z_per_TPa": [2.92, 2.92, 3.06], "longitudinal_sound_speed_km_per_s": 5.42, "transverse_sound_speed_km_per_s": 3.17, "mean_sound_speed_km_per_s": 3.52, "debye_temperature_K": 395, "minimum_lattice_thermal_conductivity_W_per_m_K": 0.93}, "structure": {"cell": {"a": 6.079, "c": 12.156}, "sites": [["Mg", "4a", 0, 0, 0], ["Zr", "4b", 0, 0, 0.5], ["Ni", "8d", 0.261, 0.25, 0.125], ["Sb", "8c", 0, 0, 0.2457]], "relaxed_in": "r²SCAN", "starting_structure": "a calculated one from the Open Quantum Materials Database"}, "ground_state": {"method": "r²SCAN", "program": "dft", "energy_above_hull_meV_per_atom": 0, "magnetic_order": "none"}, "notes_on_the_results": {"notes": ["The remaining notes are on the crystal's structure and ground state.", "Without spin–orbit coupling, a narrow gap in r²SCAN of a compound of Sb, Te, Hg or Tl can be too wide as well as too narrow."]}, "run_times": {"this_property": ["r²SCAN relaxation in a fixed cell for the elastic constants, 4 runs (12 atoms, 11×11×11 k-mesh, 5 steps): 3.5 to 7.2 min each on 16 vCPUs (AMD EPYC), summing to 22 min."]}}